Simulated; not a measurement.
{"property": "adsorption energy", "adsorbate": "N", "adsorbate_name": "nitrogen atom", "adsorbate_formula": "N", "surface": "bare RuAl(110)", "series": ["Adsorption of single atoms on bare RuAl(110), changing the element", "Adsorption of NHx on bare RuAl(110), changing the number of H", "Adsorption of N on bare silicides and aluminides, changing the compound"], "definition": "The energy of the slab with one adsorbate, less those of the relaxed clean slab and the free adsorbate, so that a negative one means binding. It has no zero-point, thermal or spin–orbit term.", "method": "Plane-wave PAW DFT, with a dipole correction and Gaussian smearing of 0.2 eV, extrapolated to none. r²SCAN+rVV10 relaxed the slabs at a cutoff of 570 eV with a shifted 2×2 mesh, and their energies are single points with a Γ-centred 3×3 mesh. rev-vdW-DF2, vdW-DF2 and RPBE each relaxed the lowest structure and its references again, with no search of its own (so a looser form may be lower in it) and with the slab scaled to its own lattice, at 510 eV (570 for vdW-DF2). The free adsorbate is in a box, at Γ with 0.01 eV of smearing. The DFT code's cutoffs are the middle of a smooth edge, and its single points have its search for lower electronic states. The slab's runs have no spin, though r²SCAN+rVV10 would lower the clean one's free energy at this smearing by 0.04 eV by making it magnetic, which is probably an artefact.", "slab": "The slab was cut from the bulk crystal, with 4 atomic layers. The lowest 2 are held at the bulk's places. Its cell has 32 Ru and 32 Al, and one adsorbate on one side, which is 1.00 per nm².", "search": "The learned potential PET-MAD with D3 and another learned potential proposed poses from 128 starts and 8 further moves. DFT took a few steps in 6 trials, and went on to relax 2. The search didn't look for reactions with the surface or for sites beneath it, which may lie lower. Starts were put in contact, so a barrier may lie between the gas and a structure here.", "known_errors": "Against 21 measured energies of atoms, CH₃, CO and NO on late transition metals, most at a higher coverage than ours, r²SCAN+rVV10 failed our check. It missed them by 0.55 eV on average (23% of their mean), always binding too strongly, and changes between like cases by 0.14 eV (38%). The other methods' errors in the energies were 20% in rev-vdW-DF2, 8% in vdW-DF2 and 8% in RPBE. For CO and NO alone r²SCAN+rVV10's error was 51%, and it put CO on another site on 4 of 5 metals where it is measured on top. Against the RPA on its own structures, on Cu, Ru, Mo and TiN, r²SCAN+rVV10 bound molecules more strongly by 0.42 eV on average (44%, in 38 cases), and atoms and radicals by 0.45 eV (12%, in 17). rev-vdW-DF2 did so by 21% and 13%. In 70 random cases, two searches that were at least as thorough as this one differed by over 0.05 eV in five (by up to 1.2 eV, or about 50%), and in a sixth only one of them found a minimum with the molecule whole. So a lower structure is missed in a few per cent or more. In 25 cases, 1.3 to 2 times the area moved the energy by 0.02 eV on average (1%), and 0.19 at most. On ten metallic faces two more held layers moved CO's and O's energies by 0.06 eV on average (2%), and by 0.13 at most.", "adsorption_energy_eV": {"r²SCAN+rVV10": -5.81, "rev-vdW-DF2": -6.07, "vdW-DF2": -5.6, "RPBE": -5.6}, "the_same_from_half_of_N2_eV": {"r²SCAN+rVV10": -1.02, "rev-vdW-DF2": -0.91, "vdW-DF2": -0.48, "RPBE": -0.54}, "in_r²SCAN+rVV10": {"geometry": {"about": "A bond here is a distance within 0.4 Å of the sum of two covalent radii, or 0.3 Å with H.", "binding": "It is bonded to 1 Al and 2 Ru of the surface, in a hollow with no atom of the next layer beneath it.", "bonds_to_the_surface": {"adsorbate N to surface Ru": {"ang": [1.84, 1.85], "bond_index_ICOBI": [0.98, 0.97]}, "adsorbate N to surface Al": {"ang": [2.02], "bond_index_ICOBI": [0.54]}}, "height_of_its_lowest_N_over_the_outermost_Al_and_Ru_ang": 1.08, "largest_move_in_the_slab_but_for_H_ang": {"Al": 0.18}, "shortest_distance_to_its_periodic_images_ang": 10.31}, "parts_of_the_energy_eV": {"straining_the_slab": 0.21, "joining_the_two_in_those_shapes": -6.02}, "rVV10's_term_within_the_whole_eV": -0.1, "bader_charges_e": {"net_on_the_adsorbate's_atoms": -1.16, "at_its_closest_bonds_before_and_after": {"surface Ru": [-1.84, -1.02], "surface Al": [1.72, 2.01]}}, "work_function_clean_and_covered_eV": [4.82, 4.94], "d_band_centre_of_the_clean_site_from_the_fermi_level_eV": {"Ru": -0.92}, "moments_muB": {"free_adsorbate": 3.0, "clean_slab": 0.0, "slab_with_the_adsorbate": 0.0, "of_which_on_the_adsorbate_by_hirshfeld": 0.0}, "vibrations": {"about": "Harmonic and unscaled. The slab is fixed but for atoms bonded to the adsorbate (unless 6.5 or more times as heavy as their partner), so some modes are partly the slab's. The zero-point change is with all of it fixed. The adsorbed list has only modes with over 12% of their kinetic energy on the adsorbate. Modes against the surface are rough, and those under 100 cm⁻¹ aren't listed.", "adsorbed_per_cm": [616], "change_of_zero_point_energy_on_adsorption_eV": 0.09}, "other_relaxed_structures": [{"binding": "It is bonded to 2 Ru of the surface.", "closest_bonds": ["adsorbate N to surface Ru, 1.82 Å", "adsorbate N to surface Ru, 1.82 Å"], "energy_from_the_same_zero_eV": -5.68}], "structure": {"about": "In Å, from the slab's nearest atom, with z along the outward normal.", "cell_ang": [[11.907, 0.0, 0.0], [-5.954, 8.42, 0.0], [0.0, 0.0, 23.0]], "adsorbate": ["N -1.43 0.56 1.03"], "nearest_atoms_of_the_slab": ["Ru 0.00 0.00 0.00", "Ru -2.86 0.00 0.00", "Al -1.43 2.28 -0.02", "Al -1.43 -2.23 -0.10", "Al -1.43 0.00 -2.18", "Al 1.56 2.12 -0.08", "Al -4.42 2.10 -0.08", "Ru 0.05 2.09 -2.13", "Ru -2.92 2.09 -2.13", "Al 1.53 -2.09 -0.05"]}}, "as_the_other_functionals_relaxed_it": {"rev-vdW-DF2": {"lattice_longer_by_percent": 0.5, "bond_from_its_N_to_Ru_ang": 1.86}, "vdW-DF2": {"lattice_longer_by_percent": 2.7, "bond_from_its_N_to_Ru_ang": 1.91}, "RPBE": {"lattice_longer_by_percent": 1.5, "bond_from_its_N_to_Ru_ang": 1.86}}, "orbital_levels_from_the_vacuum_eV": {"about": "An empty level within 1.2 eV of the vacuum is left out.", "r²SCAN+rVV10": {"free_adsorbate": {"highest_filled": -8.85, "lowest_empty": -3.11}}}, "runs_below": "They are those on the slab with its adsorbate, and any that ran out of memory. The references' had like inputs, and are left out with their warnings. The first steps were stopped after six on purpose, which the DFT code can call a failure.", "run_times": ["relaxations with a learned potential, and not DFT (65 atoms): 6 s on one shared H100.", "search for poses with the learned potential PET-MAD-S 1.6.0 and D3 (65 atoms): 218 s on 16 vCPUs (AMD EPYC).", "r²SCAN+rVV10 first steps from several poses in the DFT code, 2 runs (65 atoms): 194 to 236 s each on 8 vCPUs (AMD EPYC).", "r²SCAN+rVV10 forces at displaced structures, for vibrations, in the DFT code (65 atoms): 412 s on 8 vCPUs (AMD EPYC).", "r²SCAN+rVV10 single point, 2 runs (65 atoms): 363 to 869 s each on 8 vCPUs (Intel Xeon).", "rev-vdW-DF2 relaxation (65 atoms): 73 s on 8 vCPUs (AMD EPYC).", "rev-vdW-DF2 single point (65 atoms): 119 s on 8 vCPUs (Intel Xeon).", "vdW-DF2 relaxation (65 atoms): 67 s on 8 vCPUs (AMD EPYC).", "vdW-DF2 single point (65 atoms): 46 s on 8 vCPUs (AMD EPYC).", "RPBE relaxation (65 atoms): 94 s on 8 vCPUs (Intel Xeon).", "RPBE single point (65 atoms): 36 s on 8 vCPUs (AMD EPYC)."]}